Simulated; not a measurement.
{"material": "amorphous Si₃₇Ti₃₂Nb₃₁ oxide", "nominal_atomic_percent": {"Nb": 9.83, "O": 68.3, "Si": 11.73, "Ti": 10.14}, "how_its_cells_were_made": "The learned potential PET-MAD-S 1.6 cooled 6 melts of about 101 atoms (starting temperature 3600 to 4300 K) at 80 to 94 K/ps, with its pressure corrected to DFT's, to 45% of their starting temperature, and then to 300 K in a few ps. VASP, in r²SCAN+rVV10 without spin, then relaxed each glass's atoms and volume at 0 K. Springs kept the hot anions from pairing. So fast a quench leaves more disorder than a real glass has, and the composition may really crystallise or unmix.", "cell": "Number 3 of 6. One cell's values scatter about the glass's.", "atoms_in_the_cell": {"Nb": 10, "O": 71, "Si": 12, "Ti": 11}, "structure": {"method": "A learned potential's quench, last relaxed in r²SCAN+rVV10 by our DFT code.", "cubic_cell_side_angstrom": 10.976, "positions_angstrom": {"Nb": [[0.59, 10.9, 0.31], [5.45, 4.39, 1.99], [4.12, 7.11, 9.43], [4.19, 6.24, 6.17], [2.88, 2.9, 4.95], [6.05, 2.24, 7.07], [2.61, 2.1, 1.31], [9.54, 1.8, 3.25], [0.08, 4.86, 4.64], [2.82, 6.34, 3.44]], "O": [[9.48, 2.19, 1.36], [4.38, 9.19, 2.3], [0.76, 10.04, 9.38], [9.98, 10.06, 0.74], [6.15, 1.02, 4.95], [3.64, 9.83, 9.2], [1.41, 5.08, 3.32], [10.46, 8.8, 4.83], [2.63, 2.8, 3.08], [9.46, 10.87, 3.23], [0.69, 2.49, 7.92], [2.26, 1.02, 5.21], [6.77, 3.33, 5.6], [10.72, 3.16, 3.87], [10.09, 0.15, 7.23], [3.25, 5.09, 7.32], [5.97, 7.6, 9.44], [3.76, 7.42, 4.73], [6.57, 8.54, 0.96], [4.95, 0.81, 7.71], [7.78, 1.21, 10.58], [9.0, 8.25, 2.45], [6.85, 5.33, 2.8], [3.84, 7.73, 0.15], [6.64, 9.61, 3.47], [4.26, 2.69, 6.13], [2.33, 0.95, 10.57], [2.06, 7.59, 2.34], [0.83, 1.01, 1.77], [9.26, 1.58, 5.19], [3.34, 2.83, 8.94], [1.49, 3.77, 5.87], [2.08, 5.76, 0.48], [9.61, 6.01, 8.89], [10.41, 1.25, 10.08], [3.83, 7.62, 7.5], [4.35, 5.29, 9.73], [8.49, 6.39, 0.87], [8.14, 10.23, 5.56], [8.4, 8.48, 10.06], [4.03, 3.31, 0.82], [2.12, 7.72, 9.39], [2.17, 0.33, 7.86], [5.13, 1.48, 10.28], [3.47, 0.53, 2.01], [6.04, 3.39, 8.51], [6.28, 4.17, 0.3], [6.25, 8.64, 6.2], [6.33, 10.16, 9.88], [8.84, 3.48, 10.05], [7.82, 7.43, 4.48], [1.76, 9.32, 6.15], [4.2, 5.74, 2.21], [10.57, 5.02, 0.35], [6.14, 0.1, 1.35], [10.97, 7.7, 7.2], [3.62, 4.9, 4.76], [6.08, 6.09, 6.17], [4.19, 10.17, 5.29], [0.07, 7.68, 0.19], [8.37, 7.2, 7.01], [7.66, 1.23, 7.29], [5.31, 3.02, 3.33], [7.75, 2.42, 3.22], [2.16, 9.89, 3.64], [1.98, 9.61, 0.98], [1.24, 4.77, 9.23], [1.22, 6.78, 5.05], [10.18, 5.37, 6.31], [9.68, 5.6, 3.54], [1.33, 3.21, 0.44]], "Si": [[6.53, 2.46, 4.27], [9.13, 2.06, 10.76], [6.35, 0.54, 10.77], [9.8, 6.54, 7.38], [0.62, 8.12, 5.75], [6.82, 8.68, 10.29], [8.8, 0.56, 6.33], [7.15, 7.32, 5.97], [1.09, 4.67, 10.84], [2.98, 9.99, 2.25], [2.59, 10.42, 5.11], [5.91, 9.61, 2.0]], "Ti": [[8.31, 6.47, 2.81], [9.08, 5.24, 10.45], [4.94, 3.57, 10.02], [2.08, 3.78, 7.99], [2.14, 9.31, 8.38], [3.63, 0.74, 9.01], [9.45, 8.28, 0.58], [8.94, 9.33, 4.02], [1.93, 7.57, 0.44], [5.99, 10.11, 5.16], [0.36, 0.84, 8.35]]}}, "density": {"method": "The volume that VASP's r²SCAN+rVV10 gave after the learned potential's quench.", "known_error": "It was 4% from the measured density (root mean square) in 45 oxide glasses and dense films.", "g_per_cm3": 3.68}, "thermal_conductivity": {"method": "Calculated by the harmonic theory of Allen and Feldman, in r²SCAN+rVV10 without spin, by our plane-wave PAW DFT code. That relaxed the cell's atoms again at its volume, to 0.003 eV/Å, and found its force constants by perturbation theory, at 500 eV and Γ. They were interpolated to 4×4×4 wavevectors, with the long-ranged forces of the Born charges. A mode's diffusivity sums its couplings to the others by the heat flux, and we gave that sum's delta function a Gaussian's standard deviation of 1.2 meV, which is four spacings of the lower half of the modes. The modes have Bose–Einstein statistics, and the structure is frozen at every temperature. Anharmonicity, the long free paths of sound waves, any electrons' heat and a film's interfaces are left out.", "known_error": "It usually reads low, and it failed its check on films. For about 55 bulk oxide glasses at room temperature, it gave a median 0.8 of the measured value, and 0.65 to 1.1 for eight in ten. About a quarter of those were measured as diffusivities, which we multiplied by our own heat capacities. For 19 oxide and nitride films the median was 0.8 too, but that range was 0.5 to 1.6, and it predicted the changes between one laboratory's films no better than assuming none. In–Zn and In–Ga–Zn oxides read 0.45 to 0.75, and no oxide of Hf or Zr could be checked. Other temperatures are nearly unchecked, and the cold values can be much lower still, as Si₃N₄'s was at 100 K.", "cautions": ["Some of these results are doubtful; see the notes after them."], "at_300_k_w_per_m_k": 0.929, "along_x_y_and_z_at_300_k_w_per_m_k": [0.89, 0.974, 0.922], "by_temperature_w_per_m_k": {"100 K": 0.455, "150 K": 0.634, "200 K": 0.762, "250 K": 0.857, "300 K": 0.929, "400 K": 1.02, "500 K": 1.08, "600 K": 1.12}, "notes_on_the_results": {"cautions": ["In this cell, some interpolated modes away from Γ are imaginary, and are left out."]}}, "dielectric_response": {"method": "Perturbation theory in r²SCAN+rVV10 by our DFT code, on a shifted 2×2×2 mesh, with the ions' part from the harmonic modes at Γ. One soft mode can dominate that part in a cell.", "known_error": "These weren't themselves checked against measurements. In 356 oxide cells both constants were a median 2% above those of a method in VASP, whose static constant erred by about 25% against measured oxides. That one was 1.6 to 1.8 times too high for five of nine films with much La or Zr, and only 0.4 to 0.6 of the four highest measured constants, those of Nb₂O₅, SrTa₂O₆, LaLuO₃ and a bismuth borate.", "electronic_dielectric_constant": 4.09, "static_dielectric_constant": 19.8, "mean_born_charges_e": {"Nb": 6.17, "O": -2.31, "Si": 3.95, "Ti": 4.99}}, "run_times": ["r²SCAN+rVV10 relaxation, perturbation theory with a field and Allen–Feldman sums in our DFT code (104 atoms): 585 s on 16 vCPUs (AMD EPYC)."]}